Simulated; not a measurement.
{"formula": "Sc2TaPd9", "space_group": "P4/mmm", "property": "relaxed structure and formation energy", "method": {"name": "r²SCAN", "program": "dft", "known_error": "On alloys and other crystals with few anions or none in our tests, it missed measured formation enthalpies by 0.05 eV per atom and volumes by 1.5% on average. Its competing phases and elements may have used any of our builds. Put on one zero, their energies agreed within 0.13 meV per atom in nine of ten, but about one magnetic run in fifty ended in another state."}, "notes": ["A learned potential took the relaxation's first steps, and DFT finished it. No distortion of lower symmetry was looked for, except any that an order of spins or orbitals brings, so the crystal may be unstable against one.", "The values with spin–orbit coupling rest on a further run, with no atom moved. All the others leave it out.", "The hull is built from a list of measured and predicted phases of these elements, in the same method. Most of those were relaxed by a learned potential and then loosely by DFT, which in a few left the potential's cell as it was.", "In our tests the cohesive energies of 22 transition metals missed by 0.4 eV per atom on average, and a compound carries its elements' errors in proportion.", "The states at the Fermi level are averaged over about 0.1 eV.", "A label such as Pd1 counts that element's sites, in the structure's order.", "The formation energy is relative to hcp Sc (ferromagnetic in r²SCAN, unlike the real metal; the moments lower that metal by about 40 meV per Sc atom), bcc Ta and fcc Pd (ferromagnetic in r²SCAN, unlike the real metal; the moments lower that metal by about 10 meV per Pd atom).", "Our list of phases has no other structure of this formula, so none was compared."], "values": {"formation_energy_eV_per_atom": -0.77, "energy_above_hull_meV_per_atom": 0, "cohesive_energy_eV_per_atom": 5.18, "band_gap_eV": 0.0, "states_at_fermi_level_per_eV_per_atom": 0.15, "unenhanced_sommerfeld_coefficient_mJ_per_K2_per_mol_of_atoms": 0.35, "density_g_per_cm3": 10.97, "volume_Å3_per_atom": 15.5, "magnetic_order": "none", "formation_energy_with_spin_orbit_eV_per_atom": -0.767, "band_gap_with_spin_orbit_eV": 0.0, "states_at_fermi_level_with_spin_orbit_per_eV_per_atom": 0.15, "dimensions_of_bonding": 3, "is_polar": false, "nearest_neighbours_Å": {"Pd–Pd": 2.74, "Ta–Pd": 2.74, "Sc–Pd": 2.76}, "neighbours": {"Sc": "12 Pd (4 at 2.76, 4 at 2.80 and 4 at 2.90 Å) [cuboctahedron]", "Ta": "12 Pd (8 at 2.74 and 4 at 2.80 Å) [cuboctahedron]", "Pd1": "8 Pd at 2.74 Å and 4 Ta at 2.80 Å [cuboctahedron]", "Pd2": "4 Sc at 2.76 Å and 8 Pd (4 at 2.80 and 4 at 2.83 Å) [cuboctahedron]", "Pd3": "4 Sc at 2.80 Å and 8 Pd at 2.83 Å [cuboctahedron]", "Pd4": "2 Ta at 2.74 Å, 8 Pd (2 at 2.74, 4 at 2.80 and 2 at 2.83 Å) and 2 Sc at 2.90 Å [cuboctahedron]"}, "shortest_distances_of_other_pairs_Å": {"Sc–Sc": 3.86, "Ta–Ta": 3.95}, "lowest_mixture_of_other_formulas": [{"formula": "Sc3TaPd12", "space_group": "P4/mmm", "share_of_atoms": 0.889, "formation_energy_eV_per_atom": -0.794, "structure_is_from": "Alexandria"}, {"formula": "TaPd3", "space_group": "I4/mmm", "share_of_atoms": 0.111, "formation_energy_eV_per_atom": -0.481, "structure_is_from": "the Materials Project"}], "energy_above_that_mixture_meV_per_atom": -10}, "structure": {"cell": {"a": 3.953, "c": 11.902}, "sites": [["Sc", "2g", 0, 0, 0.3377], ["Ta", "1a", 0, 0, 0], ["Pd", "1c", 0.5, 0.5, 0], ["Pd", "2e", 0, 0.5, 0.5], ["Pd", "2h", 0.5, 0.5, 0.3296], ["Pd", "4i", 0, 0.5, 0.1595]], "relaxed_in": "r²SCAN", "before_relaxation": {"source": "a calculated one from the Alexandria database", "space_group": "P4/mmm", "cell": {"a": 3.988, "c": 11.996}, "sites": [["Sc", "2g", 0, 0, 0.3374], ["Ta", "1a", 0, 0, 0], ["Pd", "1c", 0.5, 0.5, 0], ["Pd", "2e", 0, 0.5, 0.5], ["Pd", "2h", 0.5, 0.5, 0.3297], ["Pd", "4i", 0, 0.5, 0.1598]]}}, "notes_on_the_results": {"notes": ["The relaxed crystal is itself among the listed phases, one from Alexandria.", "No lower state came from starting with parallel or opposed spins."]}, "run_times": {"relaxation_and_ground_state": ["The learned potential PET-MAD, first guess at the structure, which DFT may not use (12 atoms): 19 s on 4 vCPUs (Intel Xeon).", "r²SCAN single point, 12 runs: from 8 s (12 atoms, 486 k-points) to 1.9 min (24 atoms, 98 k-points, spin-polarised, light settings) on 4 vCPUs, summing to 6.7 min.", "r²SCAN relaxation, 2 runs (12 atoms): 5 s (196 k-points, 5 steps) and 8 s (486 k-points, 4 steps) on 16 vCPUs (AMD EPYC).", "r²SCAN single point with band energies (12 atoms, 256 k-points, bands at 126 k-points): 50 s on 4 vCPUs (Intel Xeon Platinum 8124M).", "r²SCAN single point with density of states (12 atoms, 128 k-points, 1,024-point k-mesh for the density of states): 22 s on 4 vCPUs (Intel Xeon 6975P-C).", "r²SCAN+SOC single point with density of states (12 atoms, 128 k-points, 1,024-point k-mesh for the density of states): 66 s on 4 vCPUs (AMD EPYC 9R45).", "Together these used 41 vCPU-minutes."]}}